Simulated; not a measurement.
{"formula": "Ba4IrAuI2", "space_group": "P2/m", "property": "Bader charges", "method": {"name": "r²SCAN+rVV10, with Bader's analysis of the density", "program": "our DFT code", "known_error": "In our tests on over 100 crystals, our DFT code's and VASP's mean charges of an element differed by 0.01 e in the median, and by about 0.3 e at most, in perchlorates, where our DFT code's match a calculation with all the electrons."}, "notes": ["A Bader charge is not an oxidation state: in a salt it's usually smaller, and in an alloy it also counts how the atoms share the space.", "Our own script averages the atoms' charges, and gives any maximum of the density on a bond between two like atoms of a non-metal or metalloid to those atoms.", "Electrons between the atoms, as in an electride, count as an atom's unless the density has a maximum there.", "The values leave out spin–orbit coupling."], "values": {"mean_charges_e": {"Ba": 1.22, "Ir": -1.87, "Au": -1.31, "I": -0.84}, "mean_basin_volumes_Å3": {"Ba": 30.0, "Ir": 41.4, "Au": 42.8, "I": 52.3}}, "structure": {"cell": {"a": 7.932, "b": 4.563, "c": 8.911, "beta": 106.71}, "sites": [["Ba", "2m", 0.2442, 0, 0.7942], ["Ba", "2n", 0.2185, 0.5, 0.1993], ["Ir", "1a", 0, 0, 0], ["Au", "1e", 0.5, 0.5, 0], ["I", "1f", 0, 0.5, 0.5], ["I", "1g", 0.5, 0, 0.5]], "relaxed_in": "r²SCAN+rVV10", "starting_structure": "a calculated one from the Alexandria database"}, "ground_state": {"method": "r²SCAN+rVV10", "program": "our DFT code", "energy_above_hull_meV_per_atom": 21, "magnetic_order": "none"}, "repeats": [{"of": "Bader's analysis", "report": ["The program critic2 divided VASP's r²SCAN+rVV10 density of our DFT code's structure among the atoms by Bader's method.", "Bader charges, in e, as each element's mean: Ba +1.21, Ir −1.86, Au −1.31 and I −0.84."]}], "run_times": {"this_property": ["Our DFT code, r²SCAN+rVV10 single point with Bader charges (8 atoms, 288 k-points): 28 s on 16 vCPUs (Intel Xeon)."]}}